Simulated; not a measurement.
{"formula": "Sr3(BO3)2", "space_group": "C2/m", "property": "elastic stiffness", "method": {"name": "r²SCAN, from the stresses under strains of about 1% with the atoms relaxed, at 0 K", "program": "dft", "known_error": "In our tests of r²SCAN on semiconductors and insulators without moments, the bulk modulus was typically 6% from the measured one (167 crystals), and the shear modulus 4%, mostly too high (57)."}, "notes": ["The constants are the independent ones, in Voigt's notation, with x along a and y in the plane of a and b.", "The first three moduli are a polycrystal's, as Hill's means of Reuss's and Voigt's bounds, and they give the sound speeds and the Debye temperature. The hydrostatic bulk modulus is a single crystal's, in the limit of zero pressure. The minimum conductivity is Cahill's estimate of what vibrations alone would carry in the same solid fully disordered, at high temperature, and isn't the crystal's.", "An elastically stable crystal can still have unstable vibrations.", "The remaining notes are on the crystal's structure and ground state.", "The gap in r²SCAN is typically 20 to 30% too narrow, by our tests."], "caution": "Some of these results are doubtful; see the notes after them.", "values": {"bulk_modulus_GPa": 88.9, "shear_modulus_GPa": 33.2, "young_modulus_GPa": 88.5, "poisson_ratio": 0.33, "elastically_stable": true, "elastic_constants_GPa": {"C11": 194, "C12": 43.3, "C13": 58.7, "C22": 179, "C23": 68.7, "C33": 107, "C44": 20.7, "C55": 57.7, "C66": 27.7, "C15": 34.1, "C25": -2.1, "C35": -4.0, "C46": 14.5}, "density_g_per_cm3": 4.31, "hydrostatic_bulk_modulus_GPa": 86.6, "bulk_modulus_bounds_GPa": [86.6, 91.3], "shear_modulus_bounds_GPa": [24.5, 41.8], "universal_anisotropy_index": 3.6, "bulk_over_shear_modulus": 2.68, "young_moduli_along_x_y_z_GPa": [138, 135, 69.0], "linear_compressibilities_along_x_y_z_per_TPa": [3.0, 2.55, 5.99], "longitudinal_sound_speed_km_per_s": 5.56, "transverse_sound_speed_km_per_s": 2.78, "mean_sound_speed_km_per_s": 3.11, "debye_temperature_K": 391, "minimum_lattice_thermal_conductivity_W_per_m_K": 1.1}, "structure": {"cell": {"a": 9.353, "b": 5.327, "c": 6.67, "beta": 118}, "sites": [["Sr", "2a", 0, 0, 0], ["Sr", "4i", 0.2002, 0, 0.6754], ["B", "4i", 0.4618, 0, 0.2626], ["O", "4i", 0.296, 0, 0.1441], ["O", "8j", 0.049, 0.277, 0.3173]], "relaxed_in": "r²SCAN", "starting_structure": "a calculated one from the Alexandria database"}, "ground_state": {"method": "r²SCAN", "program": "dft", "energy_above_hull_meV_per_atom": 49, "magnetic_order": "none"}, "notes_on_the_results": {"notes": ["The crystal is so anisotropic that its polycrystal's shear modulus, and what follows from that, is only a rough guide.", "The remaining notes are on the crystal's structure and ground state.", "The crystal lies 49 meV per atom above another structure of this formula, a measured one (COD 1100067) in space group R-3c."]}, "run_times": {"this_property": ["r²SCAN relaxation in a fixed cell for the elastic constants, 9 runs (11 atoms, 144 k-points): from 8 s (1 step) to 33 s (5 steps) on 16 vCPUs (Intel Xeon), summing to 2.4 min."]}}